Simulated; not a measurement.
{"material": "amorphous Hf₇₀La₃₀ oxynitride with 31% N", "nominal_atomic_percent": {"Hf": 26.91, "La": 11.53, "N": 19.08, "O": 42.48}, "how_its_cells_were_made": "The learned potential PET-MAD-S 1.6 cooled 6 melts of about 102 atoms (starting temperature 4400 to 4500 K) at 97 to 99 K/ps, with its pressure corrected to DFT's, to 45% of their starting temperature, and then to 300 K in a few ps. VASP, in r²SCAN+rVV10 without spin, then relaxed each glass's atoms and volume at 0 K. Springs kept the hot anions from pairing. So fast a quench leaves more disorder than a real glass has, and the composition may really crystallise or unmix.", "cell": "Number 1 of 6. One cell's values scatter about the glass's.", "atoms_in_the_cell": {"Hf": 27, "La": 11, "N": 19, "O": 42}, "structure": {"method": "A learned potential's quench, last relaxed in r²SCAN+rVV10 by our DFT code.", "cubic_cell_side_angstrom": 11.167, "positions_angstrom": {"Hf": [[10.19, 0.81, 4.85], [7.38, 6.11, 9.17], [4.6, 4.53, 9.69], [8.79, 1.18, 1.05], [3.35, 8.12, 6.85], [5.1, 8.21, 10.2], [4.26, 9.37, 3.95], [2.96, 10.19, 9.35], [7.2, 0.59, 3.79], [11.05, 10.39, 10.61], [0.31, 3.17, 6.49], [10.59, 6.44, 7.3], [5.95, 6.3, 5.46], [1.9, 6.92, 9.43], [1.87, 10.83, 5.42], [7.63, 8.8, 3.02], [1.25, 0.22, 1.87], [7.59, 9.65, 11.12], [5.75, 3.44, 4.06], [9.74, 8.79, 5.19], [0.21, 9.41, 7.76], [3.38, 4.85, 6.78], [8.97, 1.0, 8.56], [2.49, 8.55, 1.49], [9.0, 5.8, 4.46], [2.07, 2.81, 4.14], [10.12, 4.4, 9.84]], "La": [[7.29, 5.01, 1.36], [7.73, 3.6, 6.88], [4.36, 1.11, 1.76], [10.27, 7.41, 1.1], [10.79, 3.44, 2.1], [3.29, 5.32, 1.43], [6.9, 8.91, 7.17], [1.71, 6.54, 4.32], [5.84, 1.24, 9.85], [4.41, 1.58, 6.58], [2.04, 2.57, 10.02]], "N": [[1.78, 4.38, 5.65], [7.34, 4.71, 4.57], [7.75, 7.51, 4.71], [9.63, 8.23, 7.26], [3.24, 7.86, 10.94], [1.16, 8.99, 9.63], [8.12, 0.37, 10.4], [1.37, 7.32, 7.36], [3.07, 10.36, 2.48], [4.44, 3.01, 11.02], [11.06, 10.22, 5.79], [6.65, 6.54, 7.27], [6.05, 10.13, 3.43], [10.65, 11.07, 8.73], [5.52, 10.11, 10.92], [1.79, 1.65, 6.03], [5.08, 4.16, 5.9], [4.43, 8.95, 8.44], [10.74, 0.9, 0.81]], "O": [[9.94, 4.72, 6.02], [6.45, 1.98, 2.48], [2.67, 5.13, 10.38], [0.33, 3.88, 0.01], [8.7, 3.18, 0.89], [3.94, 10.91, 5.33], [7.17, 8.19, 9.54], [9.56, 9.07, 10.86], [8.52, 10.52, 4.9], [0.77, 0.38, 3.79], [9.03, 5.36, 8.25], [2.47, 8.78, 5.06], [3.64, 6.27, 8.29], [9.68, 1.82, 6.55], [3.75, 7.64, 2.86], [4.0, 2.28, 3.96], [1.31, 6.93, 1.89], [3.62, 3.43, 8.25], [0.02, 6.19, 9.45], [2.21, 10.05, 7.38], [10.69, 6.96, 5.13], [7.47, 7.84, 1.33], [11.09, 2.71, 4.38], [7.01, 1.04, 7.84], [5.25, 4.74, 2.58], [9.07, 1.37, 3.23], [5.2, 8.38, 5.67], [9.47, 5.5, 2.55], [8.02, 10.55, 1.8], [1.78, 4.49, 2.98], [3.76, 0.79, 8.81], [3.76, 6.46, 5.59], [6.5, 4.21, 8.94], [5.72, 6.11, 10.61], [2.07, 2.07, 2.05], [9.67, 8.62, 3.11], [6.58, 1.83, 5.2], [0.66, 9.47, 1.27], [8.75, 5.71, 10.79], [9.06, 2.84, 9.11], [2.08, 0.18, 10.93], [0.41, 3.65, 8.41]]}}, "density": {"method": "The volume that VASP's r²SCAN+rVV10 gave after the learned potential's quench.", "known_error": "It was 4% from the measured density (root mean square) in 45 oxide glasses and dense films.", "g_per_cm3": 8.69}, "thermal_conductivity": {"method": "Calculated by the harmonic theory of Allen and Feldman, in r²SCAN+rVV10 without spin, by our plane-wave PAW DFT code. That relaxed the cell's atoms again at its volume, to 0.003 eV/Å, and found its force constants by perturbation theory, at 500 eV and Γ. They were interpolated to 4×4×4 wavevectors, with the long-ranged forces of the Born charges. A mode's diffusivity sums its couplings to the others by the heat flux, and we gave that sum's delta function a Gaussian's standard deviation of 1 meV, which is four spacings of the lower half of the modes. The modes have Bose–Einstein statistics, and the structure is frozen at every temperature. Anharmonicity, the long free paths of sound waves, any electrons' heat and a film's interfaces are left out.", "known_error": "It usually reads low, and it failed its check on films. For about 55 bulk oxide glasses at room temperature, it gave a median 0.8 of the measured value, and 0.65 to 1.1 for eight in ten. About a quarter of those were measured as diffusivities, which we multiplied by our own heat capacities. For 19 oxide and nitride films the median was 0.8 too, but that range was 0.5 to 1.6, and it predicted the changes between one laboratory's films no better than assuming none. In–Zn and In–Ga–Zn oxides read 0.45 to 0.75, and no oxide of Hf or Zr could be checked. Other temperatures are nearly unchecked, and the cold values can be much lower still, as Si₃N₄'s was at 100 K.", "cautions": ["Some of these results are doubtful; see the notes after them."], "at_300_k_w_per_m_k": 0.771, "along_x_y_and_z_at_300_k_w_per_m_k": [0.779, 0.764, 0.769], "by_temperature_w_per_m_k": {"100 K": 0.411, "150 K": 0.549, "200 K": 0.65, "250 K": 0.721, "300 K": 0.771, "400 K": 0.832, "500 K": 0.866, "600 K": 0.886}, "notes_on_the_results": {"cautions": ["In this cell, some interpolated modes away from Γ are imaginary, and are left out."]}}, "dielectric_response": {"method": "Perturbation theory in r²SCAN+rVV10 by our DFT code, on a shifted 2×2×2 mesh, with the ions' part from the harmonic modes at Γ. One soft mode can dominate that part in a cell.", "known_error": "These weren't themselves checked against measurements. In 356 oxide cells both constants were a median 2% above those of a method in VASP, whose static constant erred by about 25% against measured oxides. That one was 1.6 to 1.8 times too high for five of nine films with much La or Zr, and only 0.4 to 0.6 of the four highest measured constants, those of Nb₂O₅, SrTa₂O₆, LaLuO₃ and a bismuth borate.", "electronic_dielectric_constant": 5.27, "static_dielectric_constant": 28.4, "mean_born_charges_e": {"Hf": 4.72, "La": 4.3, "N": -3.22, "O": -2.7}}, "run_times": ["r²SCAN+rVV10 relaxation, perturbation theory with a field and Allen–Feldman sums in our DFT code (99 atoms): 1,033 s on 16 vCPUs (AMD EPYC)."]}